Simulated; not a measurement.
{"formula": "B3AsO6", "space_group": "C2", "property": "relaxed structure and formation energy", "method": {"name": "r²SCAN", "program": "dft", "known_error": "On oxides and halides in our tests, it missed measured formation enthalpies by 0.07 eV per atom and volumes by 1% on average. Its competing phases and elements may have used any of our builds. Put on one zero, their energies agreed within 0.13 meV per atom in nine of ten, but about one magnetic run in fifty ended in another state."}, "notes": ["A learned potential took the relaxation's first steps, and DFT finished it. No distortion of lower symmetry was looked for, except any that an order of spins or orbitals brings, so the crystal may be unstable against one.", "The hull is built from a list of measured and predicted phases of these elements, in the same method. Most of those were relaxed by a learned potential and then loosely by DFT, which in a few left the potential's cell as it was.", "A label such as B1 counts that element's sites, in the structure's order.", "Our list of phases has no other structure of this formula, so none was compared.", "The gap in r²SCAN is typically 20 to 30% too narrow, by our tests."], "values": {"formation_energy_eV_per_atom": -2.216, "energy_above_hull_meV_per_atom": 8, "cohesive_energy_eV_per_atom": 6.06, "band_gap_eV": 5.14, "gap_is_direct": false, "least_direct_gap_eV": 5.48, "density_g_per_cm3": 3.14, "volume_Å3_per_atom": 10.74, "magnetic_order": "none", "dimensions_of_bonding": 3, "is_polar": true, "nearest_neighbours_Å": {"B–O": 1.33, "As–O": 1.77}, "neighbours": {"B1": "4 O (2 at 1.43 and 2 at 1.51 Å)", "B2": "3 O (1 at 1.33, 1 at 1.37 and 1 at 1.39 Å)", "As": "4 O (2 at 1.77 and 2 at 2.20 Å, the nearest two 98° apart)", "O1": "2 B at 1.39 and 1.51 Å (123° apart) and 1 As at 2.20 Å", "O2": "2 B at 1.33 and 1.43 Å (132° apart)", "O3": "1 B at 1.37 Å and 1 As at 1.77 Å (B–O–As 133°)"}, "lowest_mixture_of_other_formulas": [{"formula": "B2O3", "space_group": "P3_121", "share_of_atoms": 0.75, "formation_energy_eV_per_atom": -2.544, "structure_is_from": "the Materials Project"}, {"formula": "As2O3", "space_group": "P2_1/c", "share_of_atoms": 0.25, "formation_energy_eV_per_atom": -1.265, "structure_is_from": "the Materials Project"}], "energy_above_that_mixture_meV_per_atom": 8}, "structure": {"cell": {"a": 6.969, "b": 5.096, "c": 6.286, "beta": 105.82}, "sites": [["B", "2a", 0, 0, 0], ["B", "4c", 0.2457, 0.8395, 0.797], ["As", "2b", 0, 0.2132, 0.5], ["O", "4c", 0.0913, 0.1767, 0.1933], ["O", "4c", 0.1522, 0.8361, 0.9561], ["O", "4c", 0.1929, 0.9848, 0.6058]], "relaxed_in": "r²SCAN", "before_relaxation": {"source": "a calculated one from the Alexandria database", "space_group": "C2", "cell": {"a": 6.876, "b": 5.407, "c": 6.388, "beta": 105.24}, "sites": [["B", "2a", 0, 0, 0], ["B", "4c", 0.2476, 0.8309, 0.7966], ["As", "2b", 0, 0.1852, 0.5], ["O", "4c", 0.0915, 0.1661, 0.1921], ["O", "4c", 0.1564, 0.8448, 0.9577], ["O", "4c", 0.1981, 0.9623, 0.6035]]}}, "notes_on_the_results": {"notes": ["Through its 4 O, B1 shares corners with 4 B (B–O–B 123 to 132°) and 2 As. Through its 3 O, B2 shares corners with 2 B (B–O–B 123 to 132°) and 2 As. Through its 4 O, As shares corners with 6 B.", "The formation energy is relative to α-rhombohedral B, black As (not its usual form) and O₂ molecules.", "The relaxed crystal is itself among the listed phases, one built by analogy.", "No moments survive from a start with parallel spins.", "The band gap is indirect, from the zone-boundary point k = (1, 0, −0.5) to the zone-boundary point k = (0, 0, 0.5). The least direct gap lies at the zone-boundary point k = (0, 0, 0.5). Here k is in the reciprocal axes of the conventional cell."]}, "run_times": {"relaxation_and_ground_state": ["The learned potential PET-MAD, first guess at the structure, which DFT may not use (10 atoms): 9 s on 4 vCPUs (Intel Xeon).", "r²SCAN single point, 2 runs (10 atoms): 16 s (96 k-points, spin-polarised) and 23 s (405 k-points) on 4 vCPUs (AMD EPYC).", "r²SCAN relaxation (10 atoms, 96 k-points, 7 steps): 16 s on 4 vCPUs (AMD EPYC).", "r²SCAN single point with band energies, 3 runs (10 atoms, 96 k-points): from 8 s (bands at 15 k-points) to 16 s (bands at 162 k-points) on 4 vCPUs (AMD EPYC), summing to 36 s.", "Together these used 6.7 vCPU-minutes."]}}